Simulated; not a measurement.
{"what": "The passage of one Co atom through monolayer 1H-WSe₂ with a vacancy of one W and all its six Se neighbours.", "series": ["Metals through monolayer 1H-WSe₂ with a vacancy of one W and all its six Se neighbours (the metal changes)", "Co through openings in monolayer 1H-WSe₂ (the opening changes)"], "method": "Plane-wave PAW DFT in our DFT code, with a smooth cutoff about 510 eV, Gaussian smearing of 0.01 eV, a dipole correction and a search for lower electronic states at each minimum and top. Structures, and every value that names no other method, are from r²SCAN+rVV10 on Γ alone, at its own lattice constant. The values of HSE06+rVV10, rev-vdW-DF2, RPBE are single points at those structures, and not their own minima or saddles. HSE06's rVV10 has our DFT code's own fitted damping. RPBE has no dispersion. Each value under energies includes the change that r²SCAN+rVV10 gave on a Γ-centred 3×3 k-mesh. The periodic cell is neutral, with one guest, and the sheet free-standing, with no substrate, metal film or field. Energies are static, with no zero-point or thermal terms, and with collinear spin and no spin–orbit coupling.", "search": "The learned potential PET-MAD-S 1.6 proposed the structures: it dropped the atom on up to ten spots of each face (or of one, where they're alike) and put it at 16 random places in the sheet, all within 3.9 Å of the defect's middle. The minima and tops given here were then relaxed in r²SCAN+rVV10, with every atom free and the cell fixed, the tops by a climbing elastic band. The atom was also dropped into the widest channel in r²SCAN+rVV10 itself. The path is the lowest over all those hops, which may be joined through copies by symmetry. Hops that looked far lower than the highest weren't climbed. No path was tried on which the atom stays behind in place of one of the sheet's, so a lower route may exist. The landings and the path were chosen on the coarser k-mesh. In choosing the deepest minimum, two more within 0.15 eV of the lowest were also compared on the finer one.", "lab_check": "The barriers are unchecked, as we found no measured one for a metal's passage through a known opening. Against related measurements, mostly on supported sheets or bulk crystals, r²SCAN+rVV10 missed two of our marks. Taking a top under the free atom's energy plus 0.3 eV as passable, it gave 4 of 5 reported outcomes (3 of them inferred with DFT's help), but not the only one that was blocked, Au at bilayer silica. For K on graphene it gave a binding 46% (0.46 eV) stronger, and a height just over 7% lower, than those on graphite, against marks of 25% and 7%. It met our marks on 6 bond lengths in graphene's holes (1.2% off on average; 4 are EXAFS fits of N-doped carbon powders) and on adatoms' sites and magnetism (5 of 6 right, but not Co's site).", "known_errors": "The search can miss a lower path or minimum. A second one, with other random starts and twice the effort, moved 5 of 58 random cases' barriers by over 0.1 eV: one down by 0.4 eV (53%), and four up by 8 to 14%. Another learned potential led DFT to a barrier over 0.1 eV lower in 2 of 27 (by 4 to 5%), and to such a deeper minimum in 1 of 28 (by 7% of its binding). Cells about twice as large moved 10 barriers by 0.05 eV on average (1.5% of their mean, but 45% of the smallest), and their binding energies by up to 7%, though the cases that depend most on the k-mesh weren't among them. In 4 cases VASP, on the same structures, differed by up to 0.02 eV in the barrier (at most 8%) and up to 0.13 eV in the binding energy (29% of that one).", "definitions": "A minimum counts if the guest has pulled none of the sheet's atoms from its place and lies within 4.7 Å of the defect's axis, or else only where no other was found. A landing is the lowest such one that an atom dropped from that side relaxed into, which can lie within the sheet, or at which the proposed paths stopped at over 2.2 Å from the middle on that side, if the way from there has the same top. A barrier is the path's top over that landing, so it leaves out the energy to get away again afterwards. The binding energy is the free atom's and the empty sheet's, less that of the deepest minimum that counts, which needn't lie on the path. A height is over the sheet's middle plane, as that lies about the atom. The solid metal is hcp Co.", "empty_sheet": {"cell": "W26Se48", "unstrained_lattice_constant_A": 3.299, "faces_are_alike": true, "widest_straight_channel_radius_to_the_nuclei_A": 3.27, "cell_moment_muB": {"r²SCAN+rVV10": 0.0, "HSE06+rVV10": 0.0, "rev-vdW-DF2": 0.0, "RPBE": 0.0}, "highest_filled_and_lowest_empty_level_from_the_upper_vacuum_eV": {"r²SCAN+rVV10": [-5.24, -4.92], "HSE06+rVV10": [-5.53, -4.79]}, "about": "This is the lowest form that was found from starts near the plain cut. One whose atoms have hopped to other sites could be lower.", "largest_move_as_the_opening_relaxed_A": 0.46}, "free_atom_moment_muB": {"r²SCAN+rVV10": 3.0, "HSE06+rVV10": 3.0, "rev-vdW-DF2": 3.0, "RPBE": 3.0}, "outcome": "From above the atom relaxes as far as it does from below, so no barrier was found on the way in. What holds it back is the depth of its minimum. In r²SCAN+rVV10 the opening holds the atom 3.5 eV more tightly than the perfect sheet does, so getting away costs more than passing.", "energies": {"barrier_from_above_eV": {"r²SCAN+rVV10": 0.0}, "binding_energy_eV": {"r²SCAN+rVV10": 5.18, "HSE06+rVV10": 4.58, "rev-vdW-DF2": 4.99, "RPBE": 4.5}, "deepest_minimum_over_the_solid_metal_eV": {"r²SCAN+rVV10": -0.29}, "deepest_minimum_over_an_adatom_on_the_perfect_sheet_eV": {"r²SCAN+rVV10": -3.47, "HSE06+rVV10": -3.79, "rev-vdW-DF2": -2.92, "RPBE": -3.2}}, "agreement": {"binding_energy": "The 4 functionals span 0.68 eV (13% of r²SCAN+rVV10's value), and agree on the sign."}, "landing_from_above": {"height_A": -0.0, "nearest_neighbours_A": {"W": [2.56, 2.57]}, "guest_hirshfeld_moment_muB": 2.23, "guest_bader_charge_e": 0.1, "largest_move_of_a_sheet_atom_A": 0.28, "cell_moment_muB": {"r²SCAN+rVV10": 1.0, "HSE06+rVV10": 1.0, "rev-vdW-DF2": 1.0, "RPBE": 1.0}, "highest_filled_and_lowest_empty_level_from_the_upper_vacuum_eV": {"r²SCAN+rVV10": [-5.35, -5.09], "HSE06+rVV10": [-5.46, -5.04]}}, "structures": {"about": "Cartesian positions in Å, from r²SCAN+rVV10, of the guest and of 24 of the sheet's atoms about its way.", "cell": [[14.846, 8.572, 0.0], [-14.846, 8.572, 0.0], [0.0, 0.0, 17.0]], "empty": ["W 3.24 -0.38 0.00", "Se 4.90 -1.01 1.70", "Se 4.90 -1.01 -1.70", "Se -2.94 1.70 1.58", "Se -2.94 1.70 -1.58", "W -1.34 2.98 0.00", "Se -1.60 4.74 1.70", "Se -1.60 4.74 -1.70", "W 1.35 2.98 0.00", "Se 2.91 1.67 1.58", "Se 2.91 1.67 -1.58", "Se 1.60 4.74 1.71", "Se 1.60 4.74 -1.71", "W -1.91 -2.66 0.00", "Se 0.01 -3.35 1.58", "Se 0.01 -3.35 -1.58", "W 1.95 -2.62 0.00", "Se 3.32 -3.74 1.70", "Se 3.32 -3.74 -1.70", "Se -3.31 -3.75 1.71", "Se -3.31 -3.75 -1.71", "Se -4.90 -0.99 1.70", "Se -4.90 -0.99 -1.70", "W -3.25 -0.33 0.00"], "landing_from_above": ["Co 0.51 -0.29 0.00", "W 3.07 -0.17 0.00", "Se 4.81 -0.93 1.66", "Se 4.81 -0.93 -1.66", "Se -2.94 1.70 1.62", "Se -2.93 1.69 -1.62", "W -1.32 2.84 0.00", "Se -1.60 4.68 1.67", "Se -1.59 4.67 -1.67", "W 1.38 2.83 0.00", "Se 3.02 1.76 1.64", "Se 3.02 1.76 -1.64", "Se 1.61 4.68 1.67", "Se 1.61 4.68 -1.67", "W -1.76 -2.61 0.00", "Se -0.02 -3.50 1.64", "Se -0.02 -3.50 -1.64", "W 1.68 -2.57 0.00", "Se 3.21 -3.70 1.66", "Se 3.21 -3.70 -1.66", "Se -3.24 -3.73 1.67", "Se -3.24 -3.73 -1.67", "Se -4.85 -0.96 1.67", "Se -4.85 -0.96 -1.67", "W -3.12 -0.27 0.00"]}, "run_times": ["relaxation with r²SCAN+rVV10 in our DFT code (3 atoms): 8 s on 8 vCPUs (AMD EPYC).", "starting structures, relaxed by the learned potential PET-MAD-S 1.6 (74 atoms): 56 s on 4 vCPUs (AMD EPYC).", "r²SCAN+rVV10 relaxations in our DFT code, with searches for lower electronic states, 25 runs (74 to 75 atoms): 590 to 2,916 s each on 16 vCPUs (AMD EPYC).", "a search for resting places and paths, by the learned potential PET-MAD-S 1.6 (75 atoms): 252 s on 8 vCPUs (AMD EPYC).", "single points in our DFT code, with searches for lower electronic states, by r²SCAN+rVV10, rev-vdW-DF2, RPBE, 5 runs (1 to 75 atoms): 174 to 4,348 s each on 16 vCPUs (AMD EPYC, Intel Xeon 6975P-C).", "HSE06+rVV10 single point in our DFT code, started from r²SCAN+rVV10's, with searches for lower electronic states, 3 runs (1 to 75 atoms): 36 to 333 s each on one H200.", "r²SCAN+rVV10 relaxation of the solid metal in our DFT code (2 atoms): 12 s on 8 vCPUs (AMD EPYC)."]}